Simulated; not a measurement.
{"formula": "V", "space_group": "Im-3m", "property": "the elastic constants, and the bulk, shear and Young's moduli", "method": {"name": "small strains, starting from the crystal as relaxed in r²SCAN+rVV10", "program": "our DFT code", "run_in": "r²SCAN+rVV10", "as_run": ["Our DFT code strained the relaxed crystal, in r²SCAN+rVV10."], "in_general": "The cell is strained slightly along each independent direction, its atoms are relaxed, and the elastic constants are read from the stresses, in the ground state's own method and magnetic order. The moduli are Hill's means for a dense polycrystal at 0 K. They say how a perfect crystal gives at first, and nothing of when it yields or breaks. Our DFT code, VASP or ABINIT gives the forces and stresses, and our own scripts fit the constants to them. Outside our DFT code they also relax the atoms, and they correct VASP's stress for its cutoff."}, "notes": ["Our DFT code strained the relaxed crystal, in r²SCAN+rVV10."], "caution": "Some of these results are doubtful; see the notes after them.", "structure": {"cell": {"a": 2.975}, "sites": [["V", "2a", 0, 0, 0]], "relaxed_in": "r²SCAN+rVV10", "starting_structure": "a measured one from the Crystallography Open Database"}, "values": {"bulk_modulus_in_GPa": 198, "shear_modulus_in_GPa": 31, "Young's_modulus_in_GPa": 88}, "notes_on_the_results": {"notes": ["Elastic constants in GPa (atoms relaxed under strains of about 2%): C₁₁ = 285, C₁₂ = 154, C₄₄ = 17.5.", "A polycrystal, by Hill's mean: bulk modulus 198 GPa, shear modulus 30.8 GPa, Young's modulus 87.8 GPa, Poisson's ratio 0.43. The crystal is so anisotropic that the mean is only a rough guide, since Reuss's and Voigt's bounds put the shear modulus between 24.8 and 36.7 GPa."]}, "run_times": {"this_calculation": ["Our DFT code, r²SCAN+rVV10 relaxation in a fixed cell for the elastic constants, 2 runs (1 atom, 32×32×32 k-mesh, 1 step): 5 to 8 s each on 16 vCPUs (AMD EPYC)."]}}